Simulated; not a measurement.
{"material": "Fm-3m HfN(100) on Fd-3m ScNi₂(100)", "family": "joints between two conductors", "design": {"substrate": "ScNi2", "film": "HfN", "fit": 1}, "method": "One abrupt interface between two stoichiometric slabs in vacuum, at 0 K, with the film strained to the substrate. Indices are on the axes of each space group's standard setting. Each crystal was relaxed beforehand in r²SCAN+rVV10 in VASP. The learned potential PET-MAD ranked its faces and endings, and with D3 chose the arrangement, and but for magnetic metals and some other magnets set the film's thinning and inner displacements and each slab's far face, which DFT holds as they are. r²SCAN+rVV10 in our DFT code (PAW, 480 eV, dipole correction) relaxed up to 6 Å on each side of the interface, and the same atoms of each slab alone, for up to three pairs of endings. The values are those of the pair with the highest work of separation less the cost of its two cuts, which is the potential's less what the bare slabs gain in DFT.", "check_against_measurements": {"summary": "The works were compared with published values for 30 pairs. The 6 pairs of solid elements, whose values rest on estimated surface energies, were 0.27 J/m² off (root mean square), but the 24 of a metal on a carbide, nitride or boride, mostly measured as liquid drops and then raised by 28% (the median by which the solid metals' calculated surface energies exceed their liquids' measured surface tensions), were 1.3 J/m² too high on average, and their differences hardly beat predicting none (1.15 against 1.26 J/m²). The work functions of 41 faces, nearly all of elements, were 0.31 eV off, and 0.11 eV too low on average. Works between other compounds, and the distance, are unchecked. About a fifth of the library was added after this comparison: most of its magnets, ordered alloys and semimetals, every crystal of over 24 atoms, and those with Pr, Nd or a noble gas.", "properties": {"work of separation": {"bar": "missed, with an error in a change of 1.18 J/m², against a bar of 0.45 and 1.44 for predicting no change", "least_change_taken_as_resolved": "1.45 J/m²"}, "contact potential": {"bar": "missed, with an error in a change of 0.41 eV, against a bar of 0.30 and 0.82 for predicting no change", "least_change_taken_as_resolved": "0.45 eV"}}}, "warnings": ["Nothing tests how far the two crystals would react in time, or whether this interface could be grown. Other faces, endings or oxygen contents can give very different values."], "substrate": {"formula": "ScNi2", "space_group": "Fd-3m", "lattice_lengths_A": [6.838, 6.838, 6.838], "face": "(100)", "cells_in_the_ending": 1, "outer_planes_before_relaxing": "Ni₂, Sc at 0.9 Å, Ni₂ at 1.7 Å, Sc at 2.6 Å", "on_the_relaxed_bare_face": "each element's outermost atom lies at a depth of 0.0 Å for Ni and 0.5 Å for Sc", "bare_work_function_eV": 4.32}, "film": {"formula": "HfN", "space_group": "Fm-3m", "lattice_lengths_A": [4.514, 4.514, 4.514], "face": "(100)", "cells_in_the_ending": 1, "outer_planes_before_relaxing": "HfN, HfN at 2.3 Å", "on_the_relaxed_bare_face": "each element's outermost atom lies at a depth of 0.0 Å for N and 0.2 Å for Hf", "note": "The lattice lengths are the unstrained crystal's, and the bare levels the strained film's.", "bare_work_function_eV": 2.49}, "fit": "5 cells of HfN(100) on 2 of ScNi₂(100), with [031] along [001], in 46.8 Å² and 102 atoms; the film is strained by −4.2% and −4.2% in the plane and +1.4% along its normal", "values": {"work_of_separation_J_per_m2": 3.07, "shortest_distance_across_A": 2.14, "contact_potential_eV": -1.83}, "standard_errors": {}, "definitions": {"work_of_separation_J_per_m2": "The energy to part the interface into two relaxed slabs, with the film still strained.", "shortest_distance_across_A": "The shortest distance between an atom of the substrate and one of the film.", "contact_potential_eV": "The film's work function less the substrate's, on the bare faces that join."}, "search": ["the learned potential PET-MAD, with D3's dispersion, relaxed 30 placings of 3 pairs of endings, and has a work of separation of 2.78 J/m² for this one", "ScNi₂ ends, before relaxing and in one cell of its face, in Ni₂, Sc at 0.9 Å, Ni₂ at 1.7 Å, Sc at 2.6 Å", "HfN ends, before relaxing and in one cell of its face, in HfN, HfN at 2.3 Å"], "other_endings": ["in the same DFT with ScNi₂ ending in Ni, Sc at 0.9 Å, Ni₂ at 1.7 Å, Sc at 2.6 Å (the cut goes through a plane of Ni₂, and leaves it partly filled, with Ni), which ranks 0.15 J/m² behind: contact potential −1.38 eV and work of separation 3.15 J/m², with a bare work function of 3.86 eV for ScNi₂ and N–Ni nearest across (its joined cell's furthest atom, of Ni, moved 2.10 Å; less sure, for a rearranged joined cell and a rearranged bare slab)", "in the same DFT with ScNi₂ ending in Sc, Ni₂ at 0.9 Å, Sc at 1.7 Å, Ni₂ at 2.6 Å, which ranks 0.63 J/m² behind: contact potential −0.87 eV and work of separation 2.44 J/m², with a bare work function of 3.36 eV for ScNi₂ and N–Sc nearest across (its joined cell's furthest atom, of Hf, moved 0.63 Å)"], "bonding": "shortest distance across 2.14 Å (N–Ni, the film's atom first); contacts within 1.17 times their covalent radii and 0.7 Å of both atoms' shortest: N–Ni 4.3 per nm² at 2.14 Å, Hf–Ni 17.1 per nm² at 2.42–3.49 Å, Hf–Sc 8.6 per nm² at 3.23–3.46 Å", "structure": {"cell_A": [[4.835, 4.835, 0.0], [-4.835, 4.835, 0.0], [0.0, 0.0, 38.4]], "symbols": "Sc Ni Ni Sc Ni Ni Sc Ni Ni Sc Ni Ni Sc Ni Ni Sc Ni Ni Sc Ni Ni Sc Ni Ni Sc Ni Ni Sc Ni Ni Sc Ni Ni Sc Ni Ni Sc Ni Ni Sc Ni Ni Hf N Hf N Hf N Hf N Hf N Hf N Hf N Hf N Hf N Hf N Hf N Hf N Hf N Hf N Hf N Hf N Hf N Hf N Hf N Hf N Hf N Hf N Hf N Hf N Hf N Hf N Hf N Hf N Hf N Hf N", "substrate_atoms": 42, "positions_from_the_learned_potential_A": [[-2.42, 4.83, 6.8], [0.0, 3.58, 7.6], [0.0, 1.26, 7.59], [-2.42, 7.25, 8.51], [-1.22, 4.83, 9.22], [-3.62, 4.84, 9.22], [0.0, 2.42, 10.15], [-2.42, 6.04, 10.96], [2.42, 3.63, 10.96], [0.0, 0.0, 11.83], [1.21, 2.4, 12.63], [-1.21, 7.27, 12.62], [-2.41, 4.75, 13.55], [0.06, 3.62, 14.33], [0.04, 1.21, 14.38], [-2.42, 7.25, 15.05], [-1.16, 4.72, 16.02], [-3.6, 4.73, 16.07], [0.07, 2.32, 16.93], [-2.32, 6.11, 17.42], [2.32, 3.57, 17.42], [2.42, 4.83, 6.8], [0.0, 8.41, 7.6], [0.0, 6.09, 7.59], [2.42, 7.25, 8.51], [3.62, 4.83, 9.22], [1.21, 4.84, 9.22], [0.0, 7.25, 10.15], [2.42, 6.04, 10.96], [-2.42, 3.63, 10.96], [0.0, 4.84, 11.83], [1.2, 7.26, 12.68], [-1.2, 2.41, 12.67], [2.41, 4.91, 13.55], [-0.04, 8.46, 14.38], [-0.05, 6.05, 14.33], [-2.42, 2.42, 15.4], [3.6, 4.94, 16.07], [1.16, 4.95, 16.02], [-0.07, 7.35, 16.93], [2.17, 6.0, 17.96], [-2.17, 3.68, 17.96], [-0.96, 6.77, 31.35], [2.91, 3.87, 31.6], [2.91, 3.87, 29.17], [-0.96, 6.77, 29.17], [-0.96, 6.77, 26.88], [2.91, 3.87, 26.88], [2.91, 3.87, 24.57], [-0.96, 6.76, 24.61], [-0.96, 6.75, 22.29], [2.9, 3.86, 22.21], [2.92, 3.84, 19.76], [-0.91, 6.7, 20.09], [1.94, 5.8, 31.35], [0.98, 7.74, 31.6], [0.97, 7.74, 29.17], [1.94, 5.8, 29.17], [1.94, 5.8, 26.88], [0.97, 7.74, 26.88], [0.97, 7.74, 24.56], [1.94, 5.8, 24.61], [1.93, 5.78, 22.31], [0.99, 7.73, 22.21], [0.99, 7.73, 19.95], [1.9, 5.75, 20.05], [-1.92, 3.87, 31.35], [-2.89, 5.8, 31.6], [-2.89, 5.8, 29.17], [-1.93, 3.87, 29.17], [-1.93, 3.87, 26.88], [-2.9, 5.8, 26.88], [-2.9, 5.8, 24.57], [-1.93, 3.87, 24.61], [-1.92, 3.89, 22.31], [-2.89, 5.81, 22.21], [-2.91, 5.83, 19.76], [-1.89, 3.92, 20.05], [0.98, 2.9, 31.35], [0.01, 4.84, 31.6], [0.01, 4.84, 29.17], [0.97, 2.9, 29.17], [0.97, 2.9, 26.88], [0.01, 4.84, 26.88], [0.01, 4.83, 24.61], [0.97, 2.9, 24.61], [0.97, 2.91, 22.29], [0.01, 4.83, 22.35], [0.0, 4.83, 19.27], [0.92, 2.96, 20.09], [-4.83, 4.84, 31.35], [-0.96, 1.93, 31.6], [-0.96, 1.93, 29.17], [-4.83, 4.83, 29.17], [-4.83, 4.84, 26.88], [-0.96, 1.93, 26.88], [-0.96, 1.93, 24.56], [-4.83, 4.83, 24.63], [-4.83, 4.84, 22.33], [-0.98, 1.94, 22.21], [-0.98, 1.94, 19.95], [-4.83, 4.83, 20.11]], "relaxed_positions_A": [[-2.42, 4.83, 6.8], [0.0, 3.58, 7.6], [0.0, 1.26, 7.59], [-2.42, 7.25, 8.51], [-1.22, 4.83, 9.22], [-3.62, 4.84, 9.22], [0.0, 2.42, 10.15], [-2.42, 6.04, 10.96], [2.42, 3.63, 10.96], [0.0, 0.0, 11.83], [1.21, 2.41, 12.63], [-1.21, 7.26, 12.63], [-2.41, 4.72, 13.56], [0.05, 3.62, 14.34], [0.05, 1.2, 14.38], [-2.42, 7.25, 15.03], [-1.16, 4.74, 16.05], [-3.6, 4.72, 16.08], [0.1, 2.35, 16.94], [-2.35, 6.1, 17.44], [2.36, 3.57, 17.44], [2.42, 4.83, 6.8], [0.0, 8.41, 7.6], [0.0, 6.09, 7.59], [2.42, 7.25, 8.51], [3.62, 4.83, 9.22], [1.21, 4.84, 9.22], [0.0, 7.25, 10.15], [2.42, 6.04, 10.96], [-2.42, 3.63, 10.96], [0.0, 4.84, 11.83], [1.21, 7.26, 12.68], [-1.2, 2.4, 12.68], [2.41, 4.95, 13.56], [-0.04, 8.47, 14.38], [-0.04, 6.05, 14.34], [-2.42, 2.42, 15.45], [3.61, 4.94, 16.08], [1.16, 4.93, 16.06], [-0.1, 7.32, 16.94], [2.16, 6.0, 17.98], [-2.16, 3.67, 17.98], [-0.96, 6.77, 31.4], [2.91, 3.87, 31.65], [2.91, 3.87, 29.22], [-0.96, 6.77, 29.22], [-0.96, 6.77, 26.93], [2.91, 3.87, 26.93], [2.91, 3.86, 24.59], [-0.96, 6.76, 24.66], [-0.96, 6.76, 22.3], [2.91, 3.86, 22.25], [2.91, 3.85, 19.79], [-0.91, 6.71, 20.11], [1.94, 5.8, 31.4], [0.98, 7.73, 31.65], [0.97, 7.73, 29.22], [1.94, 5.8, 29.22], [1.94, 5.8, 26.93], [0.97, 7.74, 26.93], [0.97, 7.74, 24.58], [1.94, 5.8, 24.65], [1.92, 5.78, 22.3], [0.98, 7.73, 22.23], [0.99, 7.72, 19.95], [1.91, 5.75, 20.09], [-1.93, 3.87, 31.4], [-2.89, 5.8, 31.65], [-2.9, 5.8, 29.22], [-1.93, 3.87, 29.22], [-1.93, 3.87, 26.93], [-2.9, 5.8, 26.93], [-2.9, 5.81, 24.59], [-1.93, 3.87, 24.65], [-1.92, 3.89, 22.3], [-2.9, 5.81, 22.25], [-2.9, 5.82, 19.79], [-1.9, 3.92, 20.09], [0.98, 2.9, 31.4], [0.01, 4.83, 31.65], [0.01, 4.83, 29.22], [0.97, 2.9, 29.22], [0.97, 2.9, 26.93], [0.0, 4.83, 26.93], [0.0, 4.83, 24.61], [0.97, 2.9, 24.66], [0.97, 2.91, 22.3], [0.0, 4.83, 22.34], [0.0, 4.83, 19.34], [0.92, 2.96, 20.11], [-4.83, 4.83, 31.4], [-0.96, 1.93, 31.65], [-0.96, 1.93, 29.22], [-4.83, 4.83, 29.22], [-4.83, 4.83, 26.93], [-0.96, 1.93, 26.93], [-0.96, 1.93, 24.58], [-4.83, 4.83, 24.67], [-4.83, 4.83, 22.33], [-0.97, 1.93, 22.23], [-0.98, 1.95, 19.95], [-4.83, 4.83, 20.11]], "largest_force_eV_per_A": 0.052}, "run_times": ["structure search with the learned potential PET-MAD and D3 (102 atoms): 191 s on 16 vCPUs (AMD EPYC).", "r²SCAN+rVV10 relaxation of a slab in our DFT code, 6 runs (42 to 102 atoms): 36 to 323 s each on 16 vCPUs (AMD EPYC, Intel Xeon).", "r²SCAN+rVV10 single point of a slab in our DFT code, 6 runs (42 to 102 atoms): 58 to 409 s each on 16 vCPUs (AMD EPYC).", "r²SCAN+rVV10 relaxation of a slab in our DFT code (60 atoms): 125 s on 16 vCPUs (AMD EPYC).", "r²SCAN+rVV10 single point of a slab in our DFT code (60 atoms): 309 s on 16 vCPUs (AMD EPYC)."]}